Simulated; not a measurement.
{"formula": "SrFe2As2", "space_group": "I4/mmm", "property": "relaxed structure and ground state", "method": {"name": "MS2", "program": "VASP 6.6.1", "in_general": "The crystal is relaxed with density functional theory in VASP, a plane-wave PAW code, using MS2, a meta-GGA functional, with spin. DFT starts from a learned potential's guess (PET-MAD or PET-OMat) where that lies near the starting structure, and from the starting structure too where the guess goes far. A few collinear magnetic orders are tried wherever a moment survives, and the relaxation keeps the starting symmetry unless such an order lowers it. All this is at 0 K, for perfectly ordered crystals, without zero-point energy, spin–orbit coupling, a Hubbard U or long-range dispersion forces. VASP gives the energies, forces and stresses, and our own optimiser moves the atoms and the cell, with the stress corrected for the finite cutoff. In our tests, runs on one structure settled in states up to 0.17 eV per atom apart, and volumes were up to 8% too small.", "caveats": ["In our tests on magnetic metals, MS2's runs in VASP on one structure settled in states up to 0.17 eV per atom apart."]}, "values": {"volume_Å3_per_atom": 19.22, "density_g_per_cm3": 6.03, "formation_energy_eV_per_atom": -0.555, "band_gap_eV": 0.0, "magnetic_order": "antiferromagnetic", "net_spin_moment_μB_per_formula_unit": 0.0, "largest_atomic_spin_moment_μB": 2.54}, "structure": {"cell": {"a": 3.931, "c": 12.442}, "sites": [["Sr", "2a", 0, 0, 0], ["Fe", "4d", 0, 0.5, 0.25], ["As", "4e", 0, 0, 0.3605]], "relaxed_in": "MS2", "starting_structure": "a measured one from the Crystallography Open Database", "before_relaxation": {"space_group": "I4/mmm", "cell": {"a": 3.924, "c": 12.364}, "sites": [["Sr", "2a", 0, 0, 0], ["Fe", "4d", 0, 0.5, 0.25], ["As", "4e", 0, 0, 0.36]]}}, "measured": ["Measured at 297 K: a = 3.924 Å and c = 12.364 Å (Journal of Physics: Condensed Matter 20, 452201_1, 2008; COD 9016374). The relaxed volume is 1.0% larger. In the measured cell, the relaxed fractional coordinates put every atom within 0.01 Å of its measured place."], "notes_on_the_results": {"notes": ["Relaxed SrFe₂As₂: space group I4/mmm, 5 atoms in the primitive cell, 19.22 Å³ per atom, 6.03 g/cm³", "Neighbours: Sr has 8 As at 3.28 Å [SrAs₈ cube]. Fe has 4 As at 2.40 Å and 4 Fe at 2.78 Å [FeAs₄ tetrahedron]. As has 4 Fe at 2.40 Å and 4 Sr at 3.28 Å. The shortest Sr–Fe distance is 3.68 Å and Sr–Sr 3.93 Å.", "Formation energy: −0.555 eV per atom, from fcc Sr (space group Fm-3m), ferromagnetic bcc Fe (space group Im-3m) and grey As (space group R-3m).", "Magnetism: antiferromagnetic, with no net moment. Spins are opposed in half of the Fe–Fe pairs at 2.78 Å and in all at 3.93 Å. The moments within atomic spheres, whose radii are about 0.4 of each atom's shortest bond and so grow with it, are Fe ±2.54 μB.", "This is the lowest state found from 24 collinear starts. On one structure close to the final one, rougher runs with fewer k-points give the states these energies in meV per Fe, by the share of Fe–Fe pairs that are opposed: this order (half at 2.78 Å, all at 3.93 Å and 3/5 at 6.22 Å), −215; half at 2.78 Å, all at 3.93 Å and 2/5 at 6.22 Å, −204; half at 2.78 Å, half at 3.93 Å and half at 6.22 Å, −90; all at 2.78 Å, none at 3.93 Å and all at 6.22 Å, −89; parallel, 0. With each relaxed and with the full k-points, this state lies 110 meV per Fe below parallel spins. The list leaves out further states, from +2.4 up.", "Parallel spins gain 63 meV per Fe when they are relaxed from the opposed order's symmetrised structure and larger moments. That shifts atoms by up to 0.06 Å, and the gain includes any tilts or other moves that come with it. The comparison of the orders is with that state.", "This order strains the crystal by up to 2.0%, which is averaged out in the structure above.", "Band gap (MS2): none, as the valence and conduction bands overlap, by at least 0.60 eV. The density of states at the Fermi level, averaged over about 0.1 eV, is 0.11 per eV per atom."]}, "run_times": {"this_calculation": ["VASP, MS2 single point, 20 runs (light settings): from 2.3 min (5 atoms, 243 k-points) to 2.1 h (10 atoms, 128 k-points, spin-polarised) on 4 vCPUs, summing to 6.4 h.", "VASP, MS2 single point, 15 runs (spin-polarised): from 4.2 min (5 atoms, 512 k-points) to 53 min (20 atoms, 128 k-points) on 16 vCPUs (AMD EPYC), summing to 4.2 h.", "The learned potential PET-OMat, finite-difference Hessian to precondition DFT's relaxation, 9 runs: from 8 s (10 atoms) to 13 s (5 atoms) on 4 vCPUs (AMD EPYC), summing to 88 s.", "VASP, MS2 relaxation, 8 runs (spin-polarised): from 11 min (5 atoms, 243 k-points, 4 steps) to 89 min (5 atoms, 243 k-points, 13 steps) on 16 vCPUs, summing to 5.2 h.", "VASP, MS2 relaxation (20 atoms, 64 k-points, spin-polarised, 6 steps): 62 min on 32 vCPUs (Intel Xeon).", "VASP, MS2 single point with band energies (10 atoms, 256 k-points, bands at 459 k-points, spin-polarised): 94 min on 16 vCPUs (AMD EPYC).", "Together these used 234 vCPU-hours."]}}